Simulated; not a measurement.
{"formula": "NH4ZnBP2O8", "space_group": "P-1", "property": "lattice thermal conductivity", "of": {"temperature_K": 600}, "method": {"name": "the phonons' Boltzmann equation with three-phonon, four-phonon and isotope scattering, and wave-like tunnelling between branches, on forces from r²SCAN", "program": "The DFT code, phono3py 4.13 and FourPhonon 1.3, with our own scripts for the force constants", "known_error": "In our tests near 300 K, some in PBEsol, crystals that were too anharmonic for this method or had imaginary modes came out at 0.3 to 4 times the measured value."}, "notes": ["The crystal is taken as perfectly ordered, and any mixing of its elements on one kind of site, as in a solid solution, would usually lower the conductivity, and greatly if their masses differ widely.", "An element's sites are numbered in the order in which the structure lists them.", "Wavevectors q are in the reciprocal axes of the conventional cell.", "The remaining notes are on the crystal's structure and ground state.", "The gap in r²SCAN is typically 20 to 30% too narrow, by our tests."], "caution": "Some of these results are doubtful; see the notes after them.", "values": {"conductivity_W_per_m_K": null}, "structure": {"cell": {"a": 7.424, "b": 7.671, "c": 7.788, "alpha": 61.31, "beta": 77.01, "gamma": 64.89}, "sites": [["N", "2i", 0.2332, 0.3847, 0.2566], ["H", "2i", 0.1043, 0.5047, 0.2644], ["H", "2i", 0.2281, 0.3497, 0.1463], ["H", "2i", 0.2516, 0.248, 0.3861], ["H", "2i", 0.3506, 0.4342, 0.2301], ["Zn", "2i", 0.3076, 0.7479, 0.5458], ["B", "2i", 0.1962, 0.0826, 0.9992], ["P", "2i", 0.0382, 0.089, 0.7004], ["P", "2i", 0.4732, 0.2724, 0.8338], ["O", "2i", 0.0545, 0.084, 0.1661], ["O", "2i", 0.0818, 0.1748, 0.825], ["O", "2i", 0.1099, 0.7164, 0.4498], ["O", "2i", 0.2277, 0.9889, 0.6034], ["O", "2i", 0.2907, 0.2293, 0.9701], ["O", "2i", 0.3396, 0.8678, 0.0353], ["O", "2i", 0.4407, 0.5024, 0.7791], ["O", "2i", 0.4919, 0.2208, 0.6652]], "relaxed_in": "r²SCAN", "starting_structure": "a calculated one from the Materials Project"}, "ground_state": {"method": "r²SCAN", "program": "dft", "energy_above_hull_meV_per_atom": 0, "magnetic_order": "none"}, "notes_on_the_results": {"notes": ["The conductivity isn't settled, since the calculation gives its phonons a mean width of 33.3% of their frequencies, counting none as over 100%, which is too wide for the method, whose limit is 8%. That width may be the method's error, since the crystal has stiff bonds, with phonons up to 3431 cm⁻¹, and where such bonds swing, as in a molecular ion, this method can overstate four-phonon scattering. Without four-phonon scattering, whose calculated rates are unsure once they are so high, the mean width would be 4.3%. The fitted force constants give no imaginary phonon.", "The solution itself came to 1.98 W/(m K), as a mean over directions. That and the figures below may be far off, and count as no values. In our tests, crystals that were too anharmonic mostly came out at 0.4 to 0.9 times their measured conductivities, but CuI at 4 times. The force constants were fitted to the forces in 142 randomly displaced supercells, with Born charges found by perturbation theory with r²SCAN.", "By direction, the solution came to 2.12 W/(m K) along a, 1.78 along b and 1.79 along c, and its principal values are 1.69, 2.02 and 2.22. The lowest lies 31° from c.", "The heat capacity is 2.94 MJ/(m³ K). In displacements as large as classical thermal motion's, the cubic forces are 20% of the harmonic ones. The strongest bonds set that figure, which says little of a loosely held atom. Over all the modes, most of which carry little heat, the phonons' widths are on average 33.3% of their frequencies, and would be 4.3% without four-phonon scattering. Four-phonon collisions make 51% of the scattering of those that carry the heat.", "Half of the heat is carried by phonons below 48 cm⁻¹, and nine tenths below 907, in a spectrum that reaches 3431 and whose widest gap runs from 1741 to 3162. Half is carried by free paths of over 4.1 nm, in modes that hold 0.46% of the heat capacity. Half is carried by phonons that are faster than 3.0 km/s, and half by those that live longer than 1.3 ps. These medians follow whichever modes still carry the heat, so more scattering can raise them.", "By frequency, in steps of 200 cm⁻¹ from zero, the shares of the heat are 76, 2, 3, 6, 5 and 7%, with 1% above 1200. By branch, counted from the lowest at each wavevector, the first 6 carry 30, 30, 10, 1, 0 and 0%, and the other 96 together 29%.", "These are the 8 modes with the largest shares of the heat on this mesh of 175 wavevectors, each with its number of equivalent wavevectors, its frequency, speed and lifetime, and their joint share: branch 2 at q = (1/7, 0, 0), ×2, 29 cm⁻¹, 4.2 km/s, 6.4 ps, 4.8%; branch 1 at q = (1/7, 0, 0), ×2, 19 cm⁻¹, 3.5 km/s, 7.9 ps, 4.1%; branch 1 at q = (0, 0, 1/5), ×2, 28 cm⁻¹, 3.1 km/s, 5.8 ps, 3.4%; branch 2 at q = (0, 1/5, 0), ×2, 30 cm⁻¹, 3.5 km/s, 4.8 ps, 3.3%; branch 2 at q = (0, 0, 1/5), ×2, 39 cm⁻¹, 4.0 km/s, 3.2 ps, 3.1%; branch 2 at q = (1/7, 1/5, 0), ×2, 36 cm⁻¹, 3.8 km/s, 3.1 ps, 2.6%; branch 3 at q = (1/7, 0, 0), ×2, 36 cm⁻¹, 5.4 km/s, 2.1 ps, 2.6%; branch 1 at q = (1/7, 1/5, 1/5), ×2, 26 cm⁻¹, 2.7 km/s, 5.0 ps, 2.2%. The modes nearest Γ also stand for the longer waves that the mesh misses, so their shares, and those of the lowest frequencies, depend on the mesh. The four-phonon rates are sampled at random, so the lifetime and share of a mode that is scattered mostly that way can be far off.", "It would be 39% higher without four-phonon scattering, the same with one isotope of each element, and the same by relaxation times, which treat every collision as resisting the flow. Tunnelling between modes gives 78% of it, or 1.5 W/(m K), which is left out of the shares of the heat above. Our own correction for the longest sound waves, which phono3py's mesh samples poorly, gives 4% of the conductivity. In grains of 100 nm, whose walls scatter every phonon, it is 1.94 W/(m K), or 98% as much. That includes 1.5 W/(m K) of tunnelling, which was calculated again with the walls' scattering added to the modes' widths. Of the heat in those grains, tunnelling aside, half is carried below 49 cm⁻¹ and nine tenths below 924, and the lowest three branches carry 67%. With tunnelling, the conductivity within such a grain is 2.08 W/(m K) along a, 1.76 along b and 1.76 along c. Tunnelling isn't calculated again for the mean values without four-phonon scattering and with one isotope of each element, but is held at 1.5 W/(m K).", "By the fitted force constants, the lowest optical mode at Γ is 83 cm⁻¹, with 66% of its kinetic energy on O (18% on O5 and 17% on O7) and 16% on Zn; and the lowest mode of the waves that double the cell, at q = (0, 1/2, 1/2), is 42 cm⁻¹, moving the atoms mostly along a, with 45% of its kinetic energy on O, 22% on P (11% on P1 and 11% on P2) and 20% on Zn. A mode can be low because its atoms are heavy, so these shares needn't show which atom is held most loosely.", "At 600 K its phonons are strongly damped. Heat then also shifts their frequencies, which is left out, and can change the value by a third or more. The widths and the four-phonon share may be too high, and the conductivity too low, since the crystal has stiff bonds, with phonons up to 3431 cm⁻¹, and where such bonds swing, as in a molecular ion, this method can overstate four-phonon scattering. Hydrogen's zero-point motion is large, and its effect on the force constants is left out. In our test, r²SCAN gave LiH 1.5 times its measured conductivity, and NaH 3 times a pressed pellet's.", "A separate calculation of its harmonic spectrum, by frozen waves, found no imaginary mode at its own wavevectors."]}, "run_times": {"this_property": ["Drawing of randomly displaced supercells: 10 s on 4 vCPUs (Intel Xeon).", "r²SCAN single point, 136 runs: from 5 s (102 atoms, 4 k-points) to 29 s (170 atoms, 2×2×2 k-mesh) on 16 vCPUs, summing to 21 min.", "r²SCAN single point, 10 runs (102 atoms, 2 k-points): 13 to 24 s each on 4 vCPUs, summing to 3.1 min.", "r²SCAN DFPT permittivity and Born charges with their ground state (34 atoms, 3×3×3 k-mesh, further k-points of its own for the field's response): 20 s on 16 vCPUs (AMD EPYC).", "phono3py and FourPhonon, phonon Boltzmann transport with three-phonon scattering and randomly sampled four-phonon processes, after a fit of force constants to given forces (34 atoms, 175 three-phonon q-points): 33 min on 32 vCPUs (AMD EPYC).", "Together these used 24 vCPU-hours."]}}